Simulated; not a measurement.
{"property": "segregation of a dopant, solute or vacancy to a planar fault", "host": "Pt", "host_structure": "fcc", "fault": "coherent twin boundary on (1 1 1)", "guest": "Te on a site of Pt", "series": ["Guests on sites of Pt at the coherent twin boundary on (1 1 1) in fcc Pt"], "definition": "A segregation energy is that of the cell with the guest at a site, less that with it at the reference, 9.1 Å from the fault's middle. A negative one means that the fault binds the guest.", "method": "r²SCAN, with plane waves and PAW, in a fixed periodic cell of 192 sites, in which the faults lie 18 Å apart and the guest 9.7 Å from its images. The learned potential PET-MAD, which knows no charge, relaxed 15 starts, with the guest or its neighbours pushed off each site. r²SCAN relaxed every atom, from each ideal site, keeping each start's symmetry. The plane waves faded out smoothly about a cutoff of 570 eV, with Gaussian smearing of 0.2 eV, and energies are taken to zero width. It was relaxed on 4×4×1 k-points, and its energy is on 7×7×2. The DFT code's search for lower electronic states ran on each final structure, on the coarser mesh, and included magnetic ones. PBEsol and RPBE repeated the main sites as single points on r²SCAN's structures, at 330 and 330 eV. The structures were scaled by 0.994 for PBEsol and 1.013 for RPBE, which brings the pure host to that functional's own volume. There is no spin–orbit coupling, and no vibration or temperature. Neighbours are listed out to 3.40 Å, or to 1.22 times the nearest one's distance if that is more.", "known_errors": "No segregation energy has been checked directly. The changes that they imply in an intrinsic fault's energy missed their check against four measured alloys of Cu and Ag, with 5 to 10% of solute: all fell, as measured, but the median error was 75% (8 mJ/m²), and the three of Cu fell too far. Wider or longer cells, or denser k-meshes, moved the energies of ten substitutional solutes in nonmagnetic elemental metals by 0.005 eV (5%) on average, and at most by 0.02. Larger cells weren't tried in compounds. A search with three times the starts and no symmetry changed one of 13 cases drawn at random, none of them an interstitial, by over 0.01 eV. That was Ni in TiN, by 0.06, which can leave its site in several directions. A metal's expansion is an estimate, corrected by the finer mesh's stress and a guessed stiffness, and can differ by 0.05 Å from its relaxed structure's.", "segregation_energy_on_the_site_nearest_the_fault's_middle_eV": {"r2SCAN": -0.152, "PBEsol": -0.147, "RPBE": -0.14}, "agreement": "The methods agree on the sign. They span 0.012, or 8% of their mean size.", "sites": [{"height_ang": 0.0, "segregation_energy_eV": {"r2SCAN": -0.152, "PBEsol": -0.147, "RPBE": -0.14}, "r2SCAN": {"without_the_guest": {"stacking": "hexagonal", "neighbours_ang": "6 Pt at 2.787, 6 Pt at 2.808", "bader_charge_e": -0.01}, "neighbours_ang": "6 Pt at 2.819, 6 Pt at 2.836", "move_off_the_site_ang": 0.0, "bader_charge_e": 0.82, "segregation_on_the_coarser_mesh_eV": -0.146}}, {"height_ang": -2.3, "segregation_energy_eV": {"r2SCAN": -0.115, "PBEsol": -0.121, "RPBE": -0.112}, "r2SCAN": {"without_the_guest": {"stacking": "cubic", "neighbours_ang": "9 Pt at 2.786, 3 Pt at 2.808", "bader_charge_e": 0.0}, "neighbours_ang": "6 Pt at 2.811, 3 Pt at 2.824, 3 Pt at 2.854", "move_off_the_site_ang": 0.05, "bader_charge_e": 0.84, "segregation_on_the_coarser_mesh_eV": -0.111}}, {"height_ang": -4.57, "segregation_energy_eV": {"r2SCAN": 0.002}, "r2SCAN": {"without_the_guest": {"stacking": "cubic", "neighbours_ang": "12 Pt at 2.786", "bader_charge_e": 0.0}, "neighbours_ang": "9 Pt at 2.808, 3 Pt at 2.837", "move_off_the_site_ang": 0.02, "bader_charge_e": 0.86, "segregation_on_the_coarser_mesh_eV": -0.008}}, {"height_ang": -6.85, "segregation_energy_eV": {"r2SCAN": 0.008}, "r2SCAN": {"without_the_guest": {"stacking": "cubic", "neighbours_ang": "12 Pt at 2.787", "bader_charge_e": 0.0}, "neighbours_ang": "6 Pt at 2.809, 6 Pt at 2.821", "move_off_the_site_ang": 0.0, "bader_charge_e": 0.85, "segregation_on_the_coarser_mesh_eV": 0.004}}, {"height_ang": -9.12, "role": "the reference", "stands_at_eV": 0.0, "r2SCAN": {"without_the_guest": {"stacking": "cubic", "neighbours_ang": "12 Pt at 2.787", "bader_charge_e": 0.0}, "neighbours_ang": "6 Pt at 2.809, 6 Pt at 2.823", "move_off_the_site_ang": 0.0, "bader_charge_e": 0.84}}], "change_in_the_fault's_energy_for_each_percent_of_those_sites_mJ_per_m2": {"about": "It's an estimate for dilute guests spread at random, with no segregation. One part sums the energies on the 5 atomic planes of Pt nearest the fault, and is uncertain by about 1.0, from the reference alone. The other is from the fault's own stress, as each per cent changes the lattice by +0.13%, taken as alike along all axes.", "r2SCAN": -6.4, "its_parts": {"from_the_sites": -9.0, "from_the_lattice": 2.6}}, "relaxation_volume_at_the_reference_from_the_cell's_pressure_r2SCAN_ang3": 6.0, "clean_fault_r2SCAN": {"energy_mJ_per_m2": 163, "expansion_along_the_normal_ang": 0.04, "volume_for_each_site_ang3": 15.34}, "perfect_crystal_r2SCAN": {"space_group": "Fm-3m (225)", "unstrained_cell_to_which_the_indices_refer": {"a_ang": 3.942, "b_ang": 3.942, "c_ang": 3.942, "alpha": 90.0, "beta": 90.0, "gamma": 90.0}, "bulk_modulus_at_fixed_shape_and_sites_GPa": 271}, "structures_r2SCAN": {"about": "The atoms are those nearest the guest, in Å from it, with z along the fault's normal.", "cell_ang": [[8.361, -4.827, 0.0], [0.0, 9.655, 0.0], [0.0, 0.0, 36.49]], "at_a_height_of_0.0_ang": ["Te 0.000 0.000 0.000", "Pt 1.412 2.440 0.000", "Pt 2.819 0.003 0.000", "Pt -1.407 -2.443 0.000", "Pt 1.407 -2.443 0.000", "Pt -2.819 0.003 0.000", "Pt -1.412 2.440 0.000", "Pt -1.407 0.812 -2.324", "Pt -1.407 0.812 2.324", "Pt 0.000 -1.625 -2.324", "Pt 0.000 -1.625 2.324", "Pt 1.407 0.812 -2.324", "Pt 1.407 0.812 2.324", "Pt -2.784 -1.607 -2.310", "Pt -2.784 -1.607 2.310", "Pt 2.784 -1.607 -2.310", "Pt 2.784 -1.607 2.310", "Pt 0.000 3.214 -2.310", "Pt 0.000 3.214 2.310", "Pt -4.180 -2.413 0.000", "Pt 0.000 4.827 0.000", "Pt 4.180 -2.413 0.000", "Pt -2.794 3.221 -2.315", "Pt -2.794 3.221 2.315", "Pt 1.393 -4.030 -2.315", "Pt 1.393 -4.030 2.315", "Pt -1.393 -0.804 -4.593", "Pt -1.393 -0.804 4.593", "Pt 0.000 1.608 -4.593", "Pt 0.000 1.608 4.593"], "at_the_reference": ["Te 0.000 0.000 0.000", "Pt 1.405 2.433 0.000", "Pt 2.809 0.000 0.000", "Pt -1.405 -2.433 0.000", "Pt 1.405 -2.433 0.000", "Pt -2.809 0.000 0.000", "Pt -1.405 2.433 0.000", "Pt 1.407 0.812 -2.308", "Pt -1.407 -0.812 2.308", "Pt 1.407 -0.812 2.308", "Pt 0.000 -1.625 -2.308", "Pt 0.000 1.625 2.308", "Pt -1.407 0.812 -2.308", "Pt 2.788 1.610 2.288", "Pt -2.788 -1.610 -2.288", "Pt 0.000 -3.219 2.288", "Pt 2.788 -1.610 -2.288", "Pt -2.788 1.610 2.288", "Pt 0.000 3.219 -2.288", "Pt 0.000 -4.827 0.000", "Pt 4.181 -2.414 0.000", "Pt 2.790 -3.221 2.289", "Pt 1.394 -4.027 -2.289", "Pt -1.394 4.027 2.289", "Pt -2.790 3.221 -2.289", "Pt 1.394 0.805 4.572", "Pt -1.394 -0.805 -4.572", "Pt 0.000 -1.610 4.572", "Pt 1.394 -0.805 -4.572", "Pt -1.394 0.805 4.572"]}, "run_times": ["r²SCAN relaxation of the perfect crystal, in the DFT code (1 atoms): 16 s on 8 vCPUs (AMD EPYC).", "r²SCAN relaxation of a fault, with single points of it and of the perfect crystal, in the DFT code, in which at least one calculation stopped for want of memory (16 atoms): 1,510 s on 16 vCPUs (Intel Xeon).", "a search of a guest's sites and forms on the learned potential PET-MAD (192 atoms): 65 s on 16 vCPUs (Intel Xeon).", "r²SCAN runs of the wide cell without a guest, in the DFT code (192 atoms): 175 s on 16 vCPUs (Intel Xeon).", "r²SCAN runs of the wide cell without a guest, in the DFT code (192 atoms): 38 s on one H100.", "r²SCAN relaxation and single point of a guest at one site, in the DFT code, 5 runs (192 atoms): 104 to 168 s each on one H100.", "PBEsol search for the perfect crystal's volume, in the DFT code (1 atoms): 5 s on 8 vCPUs (AMD EPYC).", "PBEsol single points on r²SCAN's structures, in the DFT code, 3 runs (192 atoms): 619 to 1,042 s each on 16 vCPUs (AMD EPYC 9755, Intel Xeon).", "RPBE search for the perfect crystal's volume, in the DFT code (1 atoms): 5 s on 8 vCPUs (AMD EPYC).", "RPBE single points on r²SCAN's structures, in the DFT code, 3 runs (192 atoms): 620 to 1,482 s each on 16 vCPUs (AMD EPYC, Intel Xeon)."]}